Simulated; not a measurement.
{"material": "amorphous Si₉Se₇₃Te₁₈", "family": "selector and phase-change alloys", "design": {"base": "Se", "second": "Te", "second_percent": 18, "third": "Si", "third_percent": 9, "fourth": null, "fourth_percent": 0}, "nominal_atomic_percent": {"Se": 73.0, "Si": 9.0, "Te": 18.0}, "method": "One cell of this glass, which learned potentials quenched from the melt and DFT then relaxed. One cell's values scatter about the glass's. The melts were cooled under a load, which was chosen to bring six trial glasses near their measured densities. So fast a quench leaves more disorder than a real glass has, and the composition may really crystallise or unmix. VASP then calculated the cells in r²SCAN+rVV10 at one k-point, without spin. A cell counts as relaxed if no force is over 0.15 eV/Å. A learned potential proposes how the ions follow a strain or a field, and directions in which it slides are pinned. That can leave one cell's modulus a fifth too high. The moduli are Voigt's averages, an upper bound. Neighbours are counted within 0.4 Å of the sum of their covalent radii but not across four-membered rings, and their means are over the atoms. The mean bond length averages each kind of bond's median. The formation energy is from the elements' crystals and molecules, whose runs had their own cutoff and k-meshes, with no correction. The electrons' responses are plain r²SCAN's. The spectrum is of independent electrons on a finer mesh, with the empty bands raised by HSE06's shift. Tauc's line is fitted where α is 100,000 to 400,000 per cm. The index is at 1550 nm, from that spectrum alone. The index leaves out the defects' absorption, below the Tauc gap or under 0.25 eV in r²SCAN. A nearly gapless cell's index can be a fifth from the others'.", "check_against_measurements": {"summary": "Against measurements on chalcogenide films and glasses, this method's mean error, and its root-mean-square error in a change, were: density 3% low and 4% (32 cases, and 1 with no value); Young's modulus 14% low and 20% (32 cases); index 7% high and 11% (18 cases); dielectric constant κ 4% high and 24% (8 cases, and 2 with no value); Tauc gap 22% low and 29% (27 cases). Over amorphous materials of all sorts, they were 1% high and 2% for 50 bond lengths, and 1% high and 13% for 53 coordination numbers. Between like materials the Tauc gap did no better than predicting no change. There were too few cases to judge dielectric constant κ. No formation energy or thermal conductivity was compared.", "properties": {"density": {"bar": "met", "least_change_taken_as_resolved": "10%"}, "Young's modulus": {"bar": "missed, with an error in a change of 20%, against a bar of 13% and 44% for predicting no change", "least_change_taken_as_resolved": "22%"}, "refractive index": {"bar": "missed, with an error in a change of 11%, against a bar of 3.5% and 22% for predicting no change", "least_change_taken_as_resolved": "13%"}, "mean bond length": {"bar": "missed, with an error in a change of 2.7% among films, against a bar of 2% and 22% for predicting no change", "least_change_taken_as_resolved": "4%"}, "mean coordination number": {"bar": "missed, with an error in a change of 13% (15% among films), against a bar of 10% and 69% for predicting no change", "least_change_taken_as_resolved": "17%"}}, "failed": {"Tauc gap, between like materials": "an error in a change of 29%, against a bar of 9% and 24% for predicting no change"}}, "atoms_in_the_cell": {"Se": 73, "Si": 9, "Te": 18}, "density_g_per_cm3": 4.467, "youngs_modulus_gpa": 17.901, "mean_coordination": 2.28, "mean_bond_length_angstrom": 2.439, "formation_energy_ev_per_atom": -0.03, "static_dielectric_constant": 15.575, "refractive_index": 3.188, "tauc_gap_ev": 0.916, "bulk_modulus_gpa": 13.886, "shear_modulus_gpa": 6.965, "electronic_dielectric_constant": 9.818, "hse06_gap_between_levels_at_gamma_ev": 0.939, "failures": [], "structure_from_the_learned_potential": {"cubic_cell_side_angstrom": 14.674, "positions_angstrom": {"Se": [[6.968, 0.276, 3.045], [12.266, 6.225, 13.762], [1.019, 1.426, 3.329], [6.185, 11.523, 7.724], [7.124, 8.41, 14.462], [5.445, 9.329, 3.102], [11.795, 13.329, 0.145], [5.639, 3.65, 2.332], [11.193, 12.61, 6.69], [2.029, 12.496, 3.121], [8.253, 5.909, 3.679], [12.104, 0.823, 4.79], [14.619, 8.226, 1.089], [3.346, 9.716, 8.264], [12.916, 4.825, 2.642], [4.675, 13.079, 13.028], [14.408, 11.197, 13.132], [3.221, 10.115, 14.521], [7.405, 13.602, 10.311], [13.941, 3.284, 10.64], [8.505, 0.966, 6.374], [11.621, 7.151, 4.595], [3.048, 3.428, 11.479], [4.805, 1.705, 5.617], [13.899, 10.097, 2.439], [11.282, 11.728, 4.488], [5.194, 13.528, 2.542], [1.061, 10.453, 3.806], [5.569, 6.603, 10.995], [6.309, 6.274, 0.24], [6.336, 1.845, 12.459], [2.96, 6.075, 1.878], [1.559, 12.656, 10.294], [0.502, 5.161, 13.866], [13.499, 14.585, 11.752], [0.576, 1.507, 11.645], [9.061, 7.471, 12.262], [9.353, 1.395, 8.527], [3.307, 8.054, 13.443], [3.369, 3.149, 6.849], [1.18, 0.363, 7.106], [2.852, 2.101, 0.315], [13.404, 2.011, 0.317], [2.522, 1.745, 8.51], [0.611, 5.752, 4.762], [2.537, 9.023, 10.338], [13.661, 9.715, 6.295], [10.653, 0.597, 2.925], [10.917, 12.092, 11.652], [6.12, 10.059, 11.331], [8.359, 8.234, 8.967], [10.089, 10.982, 8.294], [10.089, 1.464, 11.671], [13.319, 6.548, 10.887], [2.189, 4.606, 3.532], [10.16, 8.228, 5.974], [13.968, 8.961, 12.046], [13.017, 8.246, 7.944], [6.53, 8.861, 5.949], [8.392, 8.846, 4.438], [0.858, 13.892, 0.198], [8.836, 4.571, 13.534], [11.016, 3.015, 8.084], [4.98, 5.373, 5.451], [9.755, 4.811, 7.276], [6.887, 12.479, 5.724], [11.331, 9.734, 14.628], [8.212, 13.825, 13.764], [9.108, 2.675, 0.312], [5.419, 13.339, 8.984], [11.583, 10.484, 9.959], [2.304, 5.486, 10.6], [0.4, 6.912, 8.249]], "Si": [[0.771, 1.327, 1.072], [13.519, 14.604, 14.033], [6.486, 14.221, 12.304], [7.307, 8.113, 10.983], [8.427, 1.37, 13.258], [13.093, 8.397, 14.079], [4.44, 8.524, 11.486], [12.207, 11.524, 13.465], [0.231, 5.133, 11.539]], "Te": [[3.025, 14.36, 11.452], [5.644, 10.334, 0.856], [4.368, 12.483, 4.78], [5.686, 6.295, 2.836], [3.003, 4.457, 14.002], [14.178, 14.116, 3.92], [13.769, 12.16, 7.352], [11.5, 4.509, 4.794], [9.249, 13.186, 3.497], [13.502, 0.474, 8.018], [10.863, 3.915, 12.032], [11.027, 5.951, 1.311], [6.915, 3.037, 6.181], [6.392, 6.693, 7.185], [1.914, 7.396, 6.353], [7.907, 3.374, 3.379], [9.559, 6.054, 9.937], [2.355, 12.268, 7.899]]}}, "structure_relaxed_by_dft": {"cubic_cell_side_angstrom": 14.566, "positions_angstrom": {"Se": [[7.177, 0.359, 2.912], [11.821, 6.248, 13.822], [1.154, 1.426, 3.289], [6.174, 11.723, 7.529], [8.073, 7.875, 14.549], [5.325, 9.74, 2.945], [11.78, 13.315, 0.15], [5.678, 3.663, 2.632], [11.062, 12.568, 6.703], [2.328, 12.254, 2.853], [8.218, 5.9, 4.04], [12.065, 0.779, 4.615], [14.42, 8.069, 1.145], [3.426, 9.607, 7.939], [12.418, 4.738, 2.541], [4.487, 13.13, 13.054], [14.348, 11.094, 13.029], [2.867, 10.149, 14.41], [7.405, 13.195, 10.44], [13.801, 3.261, 10.585], [8.737, 0.658, 6.588], [11.666, 7.166, 4.905], [2.994, 3.562, 11.311], [5.105, 1.322, 5.678], [13.964, 9.934, 2.596], [11.307, 11.613, 4.521], [5.253, 13.782, 2.324], [1.424, 10.197, 3.665], [5.304, 6.568, 10.988], [6.434, 6.202, 0.125], [6.385, 1.774, 12.22], [3.115, 6.231, 1.729], [1.702, 12.59, 10.17], [0.373, 5.186, 13.778], [13.529, 14.472, 11.637], [0.67, 1.567, 11.521], [8.772, 7.863, 12.269], [9.877, 1.051, 8.586], [2.785, 8.096, 13.239], [3.574, 2.924, 6.51], [0.82, 0.795, 6.837], [2.944, 2.42, 0.536], [13.397, 2.048, 0.302], [2.44, 1.938, 8.285], [0.657, 6.629, 4.351], [2.308, 8.845, 9.863], [13.931, 9.347, 6.395], [10.534, 0.593, 2.891], [10.951, 12.055, 11.522], [5.669, 10.044, 11.349], [8.101, 8.114, 8.998], [9.884, 11.114, 8.214], [10.211, 1.198, 11.903], [12.898, 6.495, 10.936], [1.579, 4.98, 2.988], [10.12, 8.273, 6.139], [13.673, 8.882, 12.025], [13.415, 8.116, 8.444], [6.506, 9.084, 5.955], [8.398, 8.893, 4.534], [1.006, 13.864, 0.123], [8.573, 4.416, 13.181], [11.707, 2.378, 7.978], [4.342, 6.007, 5.219], [9.391, 4.57, 7.318], [7.155, 12.464, 5.495], [11.227, 9.826, 0.134], [8.086, 13.682, 13.851], [8.859, 2.838, 0.338], [5.728, 13.653, 8.811], [11.367, 10.337, 9.848], [2.113, 5.589, 10.484], [13.821, 5.922, 7.64]], "Si": [[0.887, 1.382, 1.022], [13.524, 14.538, 13.913], [6.425, 14.045, 12.323], [6.937, 8.168, 10.929], [8.373, 1.322, 13.266], [12.82, 8.307, 14.09], [4.038, 8.453, 11.34], [12.164, 11.487, 13.388], [0.042, 5.177, 11.47]], "Te": [[3.102, 14.35, 11.241], [5.307, 10.39, 0.564], [4.704, 12.133, 4.278], [5.722, 6.266, 2.916], [2.927, 4.632, 13.78], [14.161, 14.042, 3.851], [14.301, 11.64, 7.263], [11.459, 4.517, 4.869], [9.393, 12.816, 3.289], [13.39, 0.368, 8.266], [10.676, 3.729, 11.749], [10.49, 6.155, 1.463], [7.16, 2.72, 6.671], [5.99, 6.841, 7.017], [1.583, 6.08, 6.698], [7.938, 3.378, 3.754], [9.123, 5.546, 9.618], [2.59, 12.056, 7.742]]}}, "run_times": ["melt and quench on a learned NEP in LAMMPS, and an anneal on PET-MAD-S 1.6, 6 runs (100 atoms): 838 to 1,277 s each on 4 vCPUs (AMD EPYC, Intel Xeon).", "r²SCAN+rVV10 relaxation in VASP, 6 runs (100 atoms): 1,126 to 2,092 s each on 16 vCPUs (AMD EPYC).", "r²SCAN response to a field in VASP, with no result: 135 s on 16 vCPUs (AMD EPYC).", "r²SCAN+rVV10 elastic constants in VASP, 6 runs (100 atoms): 929 to 1,348 s each on 16 vCPUs (AMD EPYC, Intel Xeon).", "HSE06 levels in VASP, 4 runs (100 atoms): 157 to 269 s each on 16 vCPUs (AMD EPYC, Intel Xeon).", "r²SCAN optical spectrum in VASP, 4 runs (100 atoms): 393 to 1,056 s each on 16 vCPUs (AMD EPYC, Intel Xeon).", "r²SCAN response to a field in VASP, 3 runs (100 atoms): 2,500 to 3,457 s each on 16 vCPUs (AMD EPYC).", "r²SCAN+rVV10 force constants in VASP, 3 runs (100 atoms): 839 to 1,420 s each on 16 vCPUs (AMD EPYC, Intel Xeon)."]}